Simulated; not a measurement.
{"defect": "a dangling bond on Ge, backed by three Ge", "passivant": "B in place of the Ge", "place": "0.8 Å into the Ge from interface 1, Ge(001) under GeO₂", "stack": "GeO₂ on Ge(001)", "series": ["one dangling bond's passivants (at H98, a dangling bond on Ge, backed by three Ge) in a stack of GeO₂ on Ge(001), by the passivant", "B in place of the Ge on the dangling bonds in a stack of GeO₂ on Ge(001)"], "model": "The clean cell has 193 atoms and is 11.4 × 11.4 Å in the plane. It repeats 18 Å of Ge and 11 Å of amorphous GeO₂, with no vacuum. In the plane the Ge has r²SCAN's lattice constant (a = 5.677 Å). The film is one small, fully bonded network of about 3.6 g/cm³, which stands in for the glass. The channel's atoms with one, two and three bonds to O number 4, 4 and 0 at interface 1, and 1, 4 and 3 at interface 2. The cell is one of 48 networks that were annealed by switching bonds under a model of springs, with six H atoms on chosen sorts of site. The learned potential PET-MAD relaxed the lowest, and r²SCAN chose among eight for a low energy, a clean gap, a small field in the channel and a usual density. The cell was aged until 47 anneals and pushes with PET-MAD proposed nothing that r²SCAN put 0.01 eV lower. r²SCAN then relaxed its atoms and its period. A real interface has many local structures, and this is only one.", "method": "Plane-wave PAW DFT in our DFT code, with waves that fade out about a cutoff of 510 eV and end at 561, the one k-point (¼, ¼, ¼) and 0.01 eV of Gaussian smearing. The meta-GGA r²SCAN and the screened hybrid HSE06 each relaxed all the atoms, at a fixed lattice. The learned potential PET-MAD, which knows no charge, relaxed 10 starts of the bare defect and 17 with the passivant, and proposed their forms. Rough neutral single points, and then the relaxed states' orbitals, suggested which charges could be stable with the Fermi level between about -1.6 and 1.6 eV on HSE06's scale below. No charge past ±4 was tried, nor past ±2 in a cell that differs from the clean one only by an O atom or an added H. r²SCAN relaxed the likeliest forms, and any that were built by rule, with the charge +1, 0 or −1 when bare and 0, −1 or −2 with the passivant. HSE06 relaxed the lowest of them, and further starts. Each charge's lowest state was then solved again with a free spin and a search for lower electronic states. A charge counts only if it stays at the defect, and its periodic images are removed by this study's own solution of Komsa and Pasquarello's model for layered dielectrics. The single points are only of the charges that HSE06 holds. So small a cell can't show a shallow level. A layer's band edges are calculated apart, in the same functional on a k-mesh, and lined up by the potential at its inner atoms. They are the bulk material's, and lack a thin layer's confinement, though a monolayer's are those of the lone sheet. A crystal's have r²SCAN's shift from spin–orbit coupling, which nothing else has, and a glass's lie in the tails of its bands. No energy has vibrations or temperature.", "known_errors": "Against 10 measured activation energies of H₂'s reaction with dangling bonds and of the H's loss, with zero-point terms, HSE06 was 0.35 eV off on average (16% of their size). That missed our marks, but beat predicting no change between like cases. The others' mean misses were: HISS 0.36 eV (17%), r²SCAN 0.39 eV (18%). At the Si and Ge of a channel, its barriers counted from H₂ in the gas were on average 0.33 eV too low (21%), and its energies to free an H atom 0.48 eV too high (18%). Some of the measured barriers count from H₂ dissolved in the oxide, which could move that first error by 0.1 eV (6%) either way. Those are all in Si, SiGe, SiC or SiO₂, and no other material's, passivant's or step's energy was checked. r²SCAN's anharmonic X–H stretches were on average 2.6% from 12 measured ones, some of them on free surfaces. That failed our check, as it did no better between like cases than predicting no change. Against 10 measured levels of dangling bonds at Si and SiC under SiO₂, HSE06 was 0.58 eV off on average (28% of the gap). That failed our check, as it did no better between like cases than predicting no change. On Si its +1/0 levels were on average 0.31 eV too low (28%), and its 0/−1 levels 0.13 eV too high (12%). On SiC those of a C adatom over a second-layer C, which may not be the measured centre, were 2.01 eV too high (62%). Against 46 measured levels of main-group defects in bulk crystals, placed in the middle of such stacks' channels, HSE06 gave a value for 43, and was 0.13 eV off on average (7% of the gap). That missed our marks, but beat predicting no change between like cases. Against 24 measured levels of transition metals placed likewise, HSE06 was 0.18 eV off on average (13% of the gap). That passed our check. Against 9 measured levels in insulators, which are less surely assigned, HSE06 gave a value for 7, and was 0.54 eV off on average (8% of the insulator's calculated gap), mostly too low. That missed our marks, but beat predicting no change between like cases. Against 36 measured valence offsets at insulators, HSE06 was 0.73 eV off on average (36% of their size), mostly too low. That missed our marks, but beat predicting no change between like cases. HSE06's isotropic hyperfine couplings were a median of 22% from 9 measured ones. That missed our marks, but beat predicting no change between like cases. This stack's HSE06 barrier for holes from Ge into amorphous GeO₂, as a mean over its interfaces, is 0.64 eV (16%) under the median of 3 laboratories' measurements, which span 0.9 eV. A 4×4 k-mesh moved r²SCAN's formation energies of seven defects by up to 0.03 eV (about 1%) in a stack on Si that is 12 Å wide, and a Si vacancy's by 0.18 eV (about 5%) in one of 11 Å. The search for forms had one round unless the method says two, and it can miss a lower one, above all in a glass. After one round, a harder search put some charge over 0.1 eV lower in r²SCAN in 18 of 70 random defects, by 0.55 eV on average (19% of those formation energies) and up to 1.3. After two, a third round did so in 8 of 50 others, by 0.47 eV on average (23% of those formation energies) and up to 1.0. A state with fewer than two unpaired electrons had our DFT code's light search for lower electronic states, and its standard one lowered none of 180 such states. In 139 defects, VASP's r²SCAN levels on the same structures differed by 0.02 eV on average (0.8% of the first layer's HSE06 gap). In 73 cases drawn at random, a wider search from another seed found a passivated form over 0.1 eV lower in r²SCAN for 21, by up to 3.44 eV (74% of its binding energy). In 69 cases, VASP's r²SCAN binding energy on the same structures differed by 0.03 eV on average (0.5%).", "notes": ["At a level outside the gap of Ge, one of the two charges would in time give its carrier to those bands. It stays at the defect here, since this thin cell's gap is wider or its own atoms hold it."], "conventions": "Edges, levels and orbitals count from each functional's own valence edge of Ge, where that layer comes nearest to the bare defect. A built-in field makes that edge vary with depth, which moves any energy that changes the charge. A binding energy is what it takes to remove the passivant, and a reaction energy is negative where passivation gives energy off. A solid element has its r²SCAN structure, a dense k-mesh, and no spin unless it's Cr, Mn, Fe, Co or Ni. An energy at an edge or at mid-gap has the Fermi level there in Ge, and each defect in its lowest held charge. Atoms keep their numbers in the clean stack, added ones follow those, and z runs across the layers. Each near atom is at its periodic image nearest the defect, so a bond may cross the cell's edge. An IAO charge is an atom's charge in our DFT code's intrinsic atomic orbitals.", "band_edges_eV": {"HSE06": {"Ge": {"valence": 0.0, "conduction": 0.67}, "amorphous GeO₂": {"valence": -3.55, "conduction": 1.64}}, "HISS": {"Ge": {"valence": 0.0, "conduction": 0.93}, "amorphous GeO₂": {"valence": -4.05, "conduction": 2.23}}, "TASK": {"Ge": {"valence": 0.0, "conduction": 0.73}, "amorphous GeO₂": {"valence": -3.13, "conduction": 2.1}}, "r²SCAN": {"Ge": {"valence": 0.0, "conduction": 0.26}, "amorphous GeO₂": {"valence": -2.88, "conduction": 1.06}}, "G₀W₀ from HSE06, in the bulk crystal, on HSE06's scale, with no like correction to the defect's levels": {"known_error": "G₀W₀'s edges aren't shown to be better than the hybrids'.", "Ge": {"valence": -0.51, "conduction": 0.27}}}, "reaction_energy_at_mid-gap_eV": {"exchanging atoms with α-rhombohedral B and Ge": {"HSE06": 1.06, "HISS": 1.0, "r²SCAN": 1.03}}, "effect on the gap of Ge": {"bare, it has a deep level in the gap; with the passivant, it has a deep level in the gap": ["HSE06", "HISS"], "bare, it has the charge −1 across the gap, as a fixed charge or an ionised acceptor; with the passivant, it has a deep level in the gap": ["TASK", "r²SCAN"]}, "lowest_held_charges_as_the_Fermi_level_rises_through_that_gap": {"bare": {"HSE06": ["0", "−1"], "HISS": ["0", "−1"], "TASK": ["−1"], "r²SCAN": ["−1"]}, "passivated": {"HSE06": ["0", "−1"], "HISS": ["0", "−1"], "TASK": ["0", "−1"], "r²SCAN": ["0", "−1"]}}, "charge_transition_levels_eV": {"bare": {"+1/0": {"HSE06": -0.39, "HISS": -0.3, "TASK": -0.68}, "0/−1": {"HSE06": 0.06, "HISS": 0.32, "TASK": -0.1, "r²SCAN": -0.14}}, "passivated": {"0/−1": {"HSE06": 0.34, "HISS": 0.56, "TASK": 0.24, "r²SCAN": 0.08}, "−1/−2": {"HSE06": 0.99, "TASK": 1.05}}}, "agreement_of_the_functionals": {"all_give_the_reaction_with_the_elements_one_sign": true}, "bare_at_mid-gap_in_HSE06": [{"charge": "−1", "net_spin_moment_mu_B": 0, "atoms": [{"atom": "Ge93", "bonds_angstrom": {"Ge87": 2.465, "Ge97": 2.485, "Ge82": 2.522}, "bond_angles_degrees": [95.7, 97.2, 98.5], "iao_charge": -0.11, "iao_charge_in_the_clean_stack": 0.02}], "largest_move_of_a_host_atom_angstrom": {"within 5 Å": 0.53, "beyond": 0.05}, "localised_orbitals": [{"eV": -0.26, "spin": "both", "filling": 1.0, "share_on_the_near_atoms": 0.54, "largest_shares": {"Ge93": 0.27, "Ge97": 0.06, "Ge87": 0.06, "Ge92": 0.05}}], "included_correction_for_periodic_images_eV": 0.05}], "passivated_in_HSE06": [{"charge": "0", "net_spin_moment_mu_B": 0, "atoms": [{"atom": "B194", "bonds_angstrom": {"Ge87": 2.047, "Ge82": 2.105, "Ge97": 2.106}, "bond_angles_degrees": [116.8, 119.1, 120.9], "iao_charge": -0.37}], "new_bonds_angstrom": {"Ge82–B194": 2.11, "Ge87–B194": 2.05, "Ge97–B194": 2.11}, "largest_move_of_a_host_atom_angstrom": {"within 5 Å": 0.29, "beyond": 0.21}, "localised_orbitals": [{"eV": 0.53, "spin": "both", "filling": 0.0, "share_on_the_near_atoms": 0.64, "largest_shares": {"B194": 0.35}}], "included_correction_for_periodic_images_eV": 0.0, "near_atoms_angstrom": {"B194": [0.0, 0.0, 0.0], "Ge87": [1.47, -0.88, -1.12], "Ge82": [-1.1, 1.6, -0.83], "Ge97": [-0.88, -1.02, 1.62], "O134": [-1.52, 0.32, 2.58], "Ge79": [0.03, -2.48, -2.37], "O183": [-0.07, -2.06, 2.82], "Ge74": [-2.74, 0.34, -2.26], "Ge92": [-2.74, -2.42, 0.72], "O150": [2.73, -2.04, 1.65], "Ge96": [3.39, -1.9, 0.01], "Ge78": [2.85, 0.44, -2.63], "Ge77": [0.12, 3.14, -2.39], "O182": [2.68, 2.62, 1.75], "Ge68": [-1.36, -1.05, -3.78], "Ge90": [-2.34, 3.44, 0.36], "Ge84": [-1.48, -3.86, -0.93]}}, {"charge": "−1", "net_spin_moment_mu_B": 1, "atoms": [{"atom": "B194", "bonds_angstrom": {"Ge87": 2.029, "Ge97": 2.051, "Ge82": 2.066}, "bond_angles_degrees": [116.9, 118.3, 120.2], "iao_charge": -0.63}], "new_bonds_angstrom": {"Ge82–B194": 2.07, "Ge87–B194": 2.03, "Ge97–B194": 2.05}, "largest_move_of_a_host_atom_angstrom": {"within 5 Å": 0.33, "beyond": 0.15}, "hirshfeld_spins": {"B194": 0.43, "Ge97": 0.07}, "hyperfine_couplings_MHz": [{"atom": "B194", "isotope": "B-11", "isotropic": 60.7, "principal_values": [31.9, 32.1, 118.0]}, {"atom": "Ge74", "isotope": "Ge-73", "isotropic": -72.0, "principal_values": [-74.0, -72.1, -70.0]}, {"atom": "Ge79", "isotope": "Ge-73", "isotropic": -65.6, "principal_values": [-67.5, -65.5, -63.7]}, {"atom": "Ge97", "isotope": "Ge-73", "isotropic": 20.2, "principal_values": [18.4, 20.5, 21.7]}], "localised_orbitals": [{"eV": 0.22, "spin": "up", "filling": 1.0, "share_on_the_near_atoms": 0.68, "largest_shares": {"B194": 0.38}}], "included_correction_for_periodic_images_eV": 0.04}, {"charge": "−2", "net_spin_moment_mu_B": 0, "atoms": [{"atom": "B194", "bonds_angstrom": {"Ge87": 2.002, "Ge97": 2.019, "Ge82": 2.025}, "bond_angles_degrees": [117.5, 118.1, 120.9], "iao_charge": -0.73}], "new_bonds_angstrom": {"Ge82–B194": 2.03, "Ge87–B194": 2.0, "Ge97–B194": 2.02}, "largest_move_of_a_host_atom_angstrom": {"within 5 Å": 0.34, "beyond": 0.14}, "localised_orbitals": [{"eV": 0.77, "spin": "up", "filling": 1.0, "share_on_the_near_atoms": 0.59, "largest_shares": {"B194": 0.29, "Ge74": 0.04}}, {"eV": 0.91, "spin": "down", "filling": 1.0, "share_on_the_near_atoms": 0.5, "largest_shares": {"B194": 0.23, "Ge74": 0.04, "Ge65": 0.04, "Ge71": 0.04}}], "included_correction_for_periodic_images_eV": 0.09}], "charges_tried_and_not_held_with_the_passivant": {"HISS": {"−2": "an electron lay in the stack's own empty states, wholly or in part"}, "r²SCAN": {"−2": "an electron lay in the stack's own empty states, wholly or in part"}}, "run_times": ["r²SCAN relaxation in our DFT code, 8 runs (192 to 193 atoms): 115 to 343 s each on 16 vCPUs (AMD EPYC).", "search of the defect's forms with the learned potential PET-MAD, 2 runs (192 atoms): 100 to 167 s each on 16 vCPUs (AMD EPYC).", "r²SCAN single point with a search for lower states in our DFT code, 4 runs (192 to 193 atoms): 159 to 509 s each on 16 vCPUs (AMD EPYC).", "r²SCAN rough single points on the proposed forms in our DFT code, 2 runs (192 atoms): 92 to 121 s each on 16 vCPUs (AMD EPYC, Intel Xeon 6975P-C).", "HSE06 relaxation in our DFT code (193 atoms): 317 s on 32 vCPUs (AMD EPYC).", "HSE06 single point with a search for lower states in our DFT code, 3 runs (192 to 193 atoms): 44 to 48 s each on one H200.", "HSE06 relaxation in our DFT code, 2 runs (192 atoms): 18 to 29 s each on one H200.", "HSE06 relaxation in our DFT code, 4 runs (192 atoms): 22 to 28 s each on one H100.", "HSE06 single point with a search for lower states in our DFT code, 4 runs (192 atoms): 45 to 96 s each on one H100.", "HISS single point with a search for lower states in our DFT code, 4 runs (192 atoms): 59 to 114 s each on one H100.", "HISS single point with a search for lower states in our DFT code, 3 runs (192 to 193 atoms): 57 to 104 s each on one H200.", "TASK single point with a search for lower states in our DFT code, 4 runs (192 to 193 atoms): 150 to 409 s each on 16 vCPUs (AMD EPYC).", "r²SCAN relaxation in our DFT code, 5 runs (192 atoms): 11 to 17 s each on one H100.", "r²SCAN single point with a search for lower states in our DFT code, 3 runs (192 atoms): 20 to 31 s each on one H100.", "TASK single point with a search for lower states in our DFT code, 3 runs (192 atoms): 19 to 23 s each on one H100."]}